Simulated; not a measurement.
{"formula": "Cu2Mg3(PO4)3", "space_group": "C2/c", "property": "relaxed structure and formation energy", "method": {"name": "r²SCAN+U (U = 3 eV on Cu)", "program": "dft", "known_error": "On oxides, oxysalts and halides of mono- and divalent Cu in our tests, each left out of the fit of its elements' energies, it missed measured formation enthalpies by 0.02 eV per atom on average. Its competing phases and elements may have used any of our builds. Put on one zero, their energies agreed within 0.13 meV per atom in nine of ten, but about one magnetic run in fifty ended in another state."}, "notes": ["A learned potential took the relaxation's first steps, and DFT finished it. No distortion of lower symmetry was looked for, except any that an order of spins or orbitals brings, so the crystal may be unstable against one.", "The hull is built from a list of measured and predicted phases of these elements, in the same method. Most of those were relaxed by a learned potential and then loosely by DFT, which in a few left the potential's cell as it was.", "The energies of the metals with a U, and of O₂, F₂ and Cl₂, each have a shift that is fitted to measured formation enthalpies.", "A label such as Cu1 counts that element's sites, in the structure's order.", "The formation energy is relative to Cu's fitted energy, hcp Mg, black P (measured enthalpies usually start from red P or else from white P, which lies higher) and O₂'s fitted energy.", "In our tests on ten oxides and oxychlorides of divalent Cu, the gap in r²SCAN with a U missed measured ones by 0.4 eV on average, and was from 1.0 too narrow to 0.4 too wide.", "r²SCAN+U can choose the wrong magnetic order, or give one to a crystal that really has none."], "caution": "Some of these results are doubtful; see the notes after them.", "structure": {"cell": {"a": 11.715, "b": 12.591, "c": 6.458, "beta": 114.13}, "sites": [["Cu", "4a", 0, 0, 0], ["Cu", "4e", 0, 0.4975, 0.25], ["Mg", "4e", 0, 0.7418, 0.25], ["Mg", "8f", 0.2136, 0.1579, 0.6215], ["P", "4e", 0, 0.2925, 0.25], ["P", "8f", 0.2334, 0.1149, 0.1242], ["O", "8f", 0.0376, 0.2258, 0.4652], ["O", "8f", 0.1022, 0.3745, 0.259], ["O", "8f", 0.1245, 0.3931, 0.823], ["O", "8f", 0.1631, 0.167, 0.8911], ["O", "8f", 0.1775, 0.0023, 0.115], ["O", "8f", 0.2207, 0.1815, 0.3111]], "relaxed_in": "r²SCAN+U (U = 3 eV on Cu)", "before_relaxation": {"source": "a guess, made by putting other elements into another crystal's structure, and relaxing or resizing it with learned potentials", "space_group": "C2/c", "cell": {"a": 11.678, "b": 12.648, "c": 6.463, "beta": 113.87}, "sites": [["Cu", "4a", 0, 0, 0], ["Cu", "4e", 0, 0.4976, 0.25], ["Mg", "4e", 0, 0.7405, 0.25], ["Mg", "8f", 0.2132, 0.1582, 0.62], ["P", "4e", 0, 0.2924, 0.25], ["P", "8f", 0.2325, 0.1153, 0.1221], ["O", "8f", 0.0375, 0.2257, 0.4649], ["O", "8f", 0.103, 0.3731, 0.2595], ["O", "8f", 0.1258, 0.3925, 0.8278], ["O", "8f", 0.1617, 0.167, 0.8896], ["O", "8f", 0.1756, 0.0029, 0.1121], ["O", "8f", 0.2202, 0.181, 0.3099]]}}, "values": {"formation_energy_eV_per_atom": -2.508, "energy_above_hull_meV_per_atom": 0, "band_gap_eV": 1.19, "gap_is_direct": false, "least_direct_gap_eV": 1.2, "density_g_per_cm3": 3.7, "volume_Å3_per_atom": 10.87, "magnetic_order": "antiferromagnetic", "kind_of_order_is_decided_in_this_method": false, "net_moment_μB_per_formula_unit": 0.0, "dimensions_of_bonding": 3, "is_polar": false, "nearest_neighbours_Å": {"P–O": 1.53, "Cu–O": 1.9, "Mg–O": 2.01}, "neighbours": {"Cu1": "2 O at 1.90 Å (180° apart)", "Cu2": "4 O (2 at 1.92 and 2 at 1.94 Å) [CuO₄ square, angles 74 to 100°]", "Mg1": "6 O (2 at 2.09, 2 at 2.10 and 2 at 2.16 Å)", "Mg2": "6 O at 2.01 to 2.14 Å [MgO₆ octahedron, angles 79 to 109°]", "P1 and P2": "4 O at 1.53 to 1.56 Å", "O1, O4 and O6": "1 P at 1.53 to 1.54 Å and 2 Mg at 2.06 to 2.14 Å", "O2, O3 and O5": "1 P at 1.55 to 1.56 Å, 1 Cu at 1.90 to 1.94 Å and 1 Mg at 2.01 to 2.16 Å"}, "shortest_distances_of_other_pairs_Å": {"Cu–Mg": 3.04, "Mg–Mg": 3.11, "Cu–Cu": 3.23}, "lowest_mixture_of_other_formulas": [{"formula": "Mg3(PO4)2", "space_group": "P2_1/c", "share_of_atoms": 0.325, "formation_energy_eV_per_atom": -2.946, "structure_is_from": "the Materials Project"}, {"formula": "Cu2Mg(PO4)2", "space_group": "P1", "share_of_atoms": 0.325, "formation_energy_eV_per_atom": -2.163, "structure_is_from": "the Materials Project"}, {"formula": "Mg2P2O7", "space_group": "P2_1/c", "share_of_atoms": 0.275, "formation_energy_eV_per_atom": -2.866, "structure_is_from": "the Materials Project"}, {"formula": "Cu2O", "space_group": "Pn-3m", "share_of_atoms": 0.075, "formation_energy_eV_per_atom": -0.575, "structure_is_from": "the Materials Project"}], "energy_above_that_mixture_meV_per_atom": -16}, "notes_on_the_results": {"notes": ["The lowest orders that were compared lie within 1 meV per magnetic atom of each other, so in this method the crystal would order only below about 10 K, if at all, unless other pairs of spins couple more strongly.", "Through its 2 O, Cu1 shares corners with 2 Mg and 2 P. Through its 4 O, Cu2 shares edges with 1 Mg and 1 P, and corners with 2 Mg and 2 P. Through its 6 O, Mg1 shares edges with 1 Cu and 2 Mg, and corners with 6 P. Through its 6 O, Mg2 shares edges with 2 Mg, and corners with 2 Cu and 6 P. Through its 4 O, P1 shares an edge with 1 Cu, and corners with 6 Mg. Through its 4 O, P2 shares corners with 2 Cu and 6 Mg.", "Learned potentials relaxed some other structures of this formula and put them higher, and DFT didn't calculate them, so one may still be lower.", "The relaxed crystal is itself among the listed phases, one built by analogy with a form of Cu₂Mg₃As₃O₁₂.", "The magnetic order is undecided, since the lowest states are too close to rank with confidence.", "Occupations of the d shells' natural orbitals, out of 1 for each spin, with U = 3 eV on Cu: Cu1, 1.00 × 4, 0.91 in both spins; Cu2, majority 1.00 × 3, 0.99, 0.98 and minority 1.00 × 3, 0.98, 0.34.", "The electrons with a U may settle in several states, and this is the lowest that a search found in this cell.", "The band gap is indirect, from the zone-boundary point k = (0, 1, 0) to the zone-boundary point k = (0.5, 0.5, 0). The least direct gap lies at the zone-boundary point k = (0, 1, 0). Here k is in the reciprocal axes of the conventional cell."]}, "run_times": {"relaxation_and_ground_state": ["The learned potential PET-MAD, first guess at the structure, which DFT may not use (40 atoms): 18 s on 4 vCPUs (AMD EPYC).", "r²SCAN+U single point, 16 runs (spin-polarised): from 12 s (40 atoms, 24 k-points, light settings) to 62 s (40 atoms, 90 k-points) on 16 vCPUs (AMD EPYC), summing to 6.6 min.", "r²SCAN+U single point, 3 runs (40 atoms, light settings): from 15 s (24 k-points) to 31 s (12 k-points, spin-polarised) on 4 vCPUs (AMD EPYC), summing to 75 s.", "r²SCAN+U search for the lowest filling of the orbitals, 2 runs (40 atoms, 12 k-points, spin-polarised, light settings): 37 to 48 s each on 4 vCPUs (AMD EPYC).", "r²SCAN+U relaxation (40 atoms, 45 k-points, spin-polarised, 6 steps): 40 s on 16 vCPUs (AMD EPYC).", "r²SCAN+U single point with band energies, 2 runs (40 atoms, 90 k-points, spin-polarised): 1.7 min (bands at 33 k-points) and 1.8 min (bands at 69 k-points) on 16 vCPUs (AMD EPYC).", "Together these used 3.1 vCPU-hours."]}}